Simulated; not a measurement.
{"material": "amorphous SiO₂/largely crystalline HfO₂ with an oxide layer of 75% Al and 25% Pb", "family": "dipole layers between amorphous silica and largely crystalline hafnia", "design": {"dopant": "Pb", "codopant": "Al", "share": 75}, "added_cations_1e14_per_cm2": {"Al": 5.44, "Pb": 1.81}, "method": "Learned potentials made this structure. NEP89 quenched the two films, and PET-MAD relaxed them, and then, with every mass set to 25 u, melted the middle of the stack at 5000 K, held it at 3200 K for 4.5 ps, cooled it to 1400 K in 9 ps and then to 100 K, and relaxed it. r²SCAN at 500 eV (PAW, Γ point, dipole correction) then relaxed it for up to 12 steps, towards 0.12 eV/Å. Atoms tagged 0 stayed where the potentials put them, and those tagged 2 moved as one body. The undoped stacks' and crystalline oxides' values were calculated beforehand in the DFT code, with the same PAW files. A threshold shift is the vacuum step of a blank, which is the same stack with a layer of HfO₂, less this stack's.", "check_against_measurements": "This method missed its check: for six elements, differences between mean shifts were 0.32 V off, where 0.25 was allowed and predicting no change gives 0.44. That supports a large change's direction, and not its size. The other quantities are unchecked. Measured with Al alone, in other stacks: +40 mV for each 10¹⁴/cm² (Suarez-Segovia et al., IEEE Electron Device Letters), and +0.12 V for 0.56 nm of its oxide (Zheng et al., IEEE Transactions on Electron Devices, 2022). No measured shift was compared for Pb.", "limits": "There is no silicon channel, gate metal or fixed charge, and the layer was put at the interface by hand. The potentials have no explicit long-range electrostatics. PET-MAD's energies favour large dipoles more than r²SCAN's do, so it probably exaggerates differences between layers. The slab's free faces can set its gap. The melt's height is fixed by an assumed volume for each oxide, which the added thickness mostly repeats.", "note": "This is one small glass. Its step scatters from glass to glass by 0.6 to 1.2 V, depending on the layer, so only the mean of many is a prediction. A state's shares are as the DFT code divides it among the atoms, and another division would give other shares.", "zero_of_the_shifts": "The blank only adds HfO₂ to HfO₂, which should shift nothing, yet its vacuum step lies 0.26 ± 0.05 V from that of the stack with no layer, for an unknown cause. So the zero of these shifts is unsure by about that much, and those from the blank were mostly more negative than the measured ones. This layer's mean shift is negative from the blank and positive from the stack with no layer, so the calculation doesn't show which way it moves a threshold.", "threshold_shift_of_all_cells_V": {"mean": -0.208, "standard_error": 0.081, "cells": 128, "mean_from_the_stack_with_no_layer": 0.057}, "r2SCAN": {"vacuum_step_hafnia_less_silica_eV": -0.64, "slab_gap_eV": 3.983, "highest_filled_state_shares": {"O": 0.95, "Si": 0.0, "Hf": 0.05, "Al": 0.0, "Pb": 0.0}, "lowest_empty_state_shares": {"O": 0.5, "Si": 0.03, "Hf": 0.14, "Al": 0.08, "Pb": 0.24}, "threshold_shift_V": -0.953, "largest_force_left_eV_per_angstrom": 0.119, "dopants": {"Al": {"effective_coordination_number": 3.93, "oxygen_bond_angstrom": 1.771, "share_of_its_oxygens_on_Si": 0.47, "share_of_its_oxygens_on_Hf": 0.53}, "Pb": {"effective_coordination_number": 3.34, "oxygen_bond_angstrom": 2.391, "share_of_its_oxygens_on_Si": 0.33, "share_of_its_oxygens_on_Hf": 0.83}}, "Si_O_Si_bridges": 41, "oxygens_on_one_Si": 14, "O_O_bonds": 0}, "structure_from_the_learned_potentials": {"cell_angstrom": [10.5, 10.5, 29.0], "elements": "O O O Si O Si O Si O O O Si Si O Si O Si O O Si O O O Si Si O O O Si Si O Si O Si O Si O Si O Si O O Si O Si O O O O Si O O O O O O O O O O Si O Si O Si O O O O O Si O O O O O Hf O Hf Hf Hf Hf O O O O Hf O O Hf O O Hf O O Hf O O Hf O O O Hf O O O O Hf O Hf Hf O O O Hf O Hf O Hf O Hf O O Hf O O O O O O O O O O Hf Hf O Hf O Hf O O Hf O O Al O O Al O O O O O O Al O Al Al O Pb Al Pb", "tags": "0001011001011100000101101101110001101010100110110100101011000011010100011111211122112121222222122211211121212212221112121112222121121121221221121111111111111111111", "positions_angstrom": [[5.747, 2.725, 7.815], [1.735, 3.892, 5.846], [0.318, 4.396, 7.992], [6.083, 3.28, 9.273], [6.294, 5.914, 7.675], [4.874, 9.059, 16.281], [2.249, 4.151, 9.975], [0.259, 4.372, 6.365], [9.318, 0.576, 5.584], [10.252, 4.68, 10.625], [5.131, 6.697, 5.579], [9.642, 8.276, 11.271], [0.897, 4.877, 9.451], [3.808, 2.647, 11.444], [8.843, 1.992, 6.244], [10.344, 5.91, 5.962], [7.461, 5.685, 8.777], [9.013, 8.357, 6.224], [1.593, 8.544, 7.948], [6.9, 8.034, 10.621], [6.5, 4.325, 5.624], [5.735, 8.863, 9.847], [9.565, 9.554, 12.389], [5.953, 2.95, 6.226], [1.618, 7.997, 9.466], [5.676, 5.916, 13.733], [3.918, 0.04, 8.811], [9.854, 0.908, 10.238], [10.032, 5.218, 12.152], [4.284, 8.96, 9.144], [9.634, 3.344, 5.755], [9.035, 6.769, 6.426], [1.346, 0.962, 8.617], [3.643, 4.133, 10.814], [3.997, 3.16, 18.008], [6.416, 5.857, 6.045], [0.517, 8.606, 10.499], [2.049, 9.017, 6.466], [6.121, 1.998, 10.257], [10.226, 0.905, 8.648], [7.008, 6.48, 10.122], [4.352, 7.884, 7.918], [3.193, 3.701, 6.574], [1.294, 6.435, 9.372], [4.201, 6.243, 13.181], [0.735, 9.336, 5.608], [3.066, 8.397, 10.073], [3.705, 5.262, 11.976], [9.304, 1.963, 7.814], [5.218, 1.862, 11.636], [8.743, 6.346, 7.999], [9.842, 10.011, 7.921], [8.113, 0.255, 17.889], [4.4, 3.028, 5.661], [8.412, 8.565, 10.278], [3.531, 5.275, 7.055], [6.125, 2.64, 12.71], [4.927, 4.304, 9.807], [7.236, 1.981, 5.909], [2.794, 10.474, 6.573], [9.833, 9.723, 6.321], [7.792, 6.409, 5.471], [10.108, 0.72, 11.818], [4.056, 9.401, 14.892], [3.943, 6.858, 6.681], [0.871, 1.011, 12.657], [7.516, 4.09, 9.094], [9.622, 6.828, 12.01], [2.828, 7.73, 5.868], [3.059, 2.506, 7.696], [2.815, 0.906, 7.926], [4.892, 0.335, 12.035], [5.818, 7.813, 15.85], [5.722, 10.392, 16.609], [2.311, 4.265, 15.946], [7.878, 2.748, 14.821], [0.449, 5.654, 23.099], [3.181, 6.098, 14.523], [9.15, 9.051, 18.25], [0.527, 1.623, 19.397], [2.2, 8.319, 21.994], [7.448, 5.655, 23.099], [5.445, 5.685, 19.335], [6.843, 10.346, 14.172], [7.45, 6.908, 21.515], [8.146, 7.438, 17.583], [9.198, 8.318, 21.997], [7.729, 5.025, 18.44], [7.447, 4.184, 21.711], [5.696, 3.068, 22.001], [0.448, 9.434, 21.711], [9.197, 4.507, 23.526], [7.45, 0.403, 23.105], [7.446, 1.657, 21.523], [9.191, 2.352, 19.795], [0.449, 0.402, 23.105], [5.703, 9.756, 23.526], [2.198, 4.505, 23.528], [7.314, 0.948, 16.12], [2.375, 8.177, 19.758], [7.451, 9.436, 21.708], [5.368, 5.107, 16.321], [7.309, 6.731, 19.401], [0.816, 2.431, 17.598], [5.693, 1.7, 23.477], [5.779, 8.108, 19.774], [2.197, 6.948, 23.466], [9.821, 6.235, 16.867], [5.698, 6.95, 23.469], [3.947, 5.655, 23.097], [5.927, 4.159, 18.101], [3.945, 4.182, 21.709], [9.196, 9.754, 23.529], [9.2, 1.698, 23.477], [1.85, 9.294, 18.087], [6.91, 2.431, 17.488], [4.061, 1.671, 19.402], [2.196, 1.695, 23.48], [1.947, 4.072, 18.014], [5.696, 4.509, 23.523], [5.281, 9.325, 13.19], [5.854, 2.986, 19.869], [1.608, 10.001, 16.192], [2.196, 3.065, 22.004], [0.448, 6.907, 21.514], [3.949, 6.908, 21.513], [2.201, 9.753, 23.524], [0.223, 8.021, 17.593], [9.201, 6.948, 23.471], [0.378, 5.241, 18.159], [2.533, 0.507, 18.937], [0.448, 1.655, 21.522], [2.107, 2.988, 19.857], [10.231, 4.429, 15.557], [9.196, 3.067, 22.003], [4.05, 7.194, 19.247], [3.945, 1.656, 21.522], [5.701, 8.319, 21.995], [0.679, 6.768, 15.423], [3.951, 0.402, 23.104], [3.953, 9.435, 21.71], [8.834, 8.168, 19.926], [7.289, 1.531, 19.36], [0.448, 4.182, 21.712], [9.132, 0.214, 15.272], [8.498, 10.351, 13.678], [4.051, 7.787, 12.734], [5.612, 0.479, 19.409], [3.643, 5.427, 16.142], [0.812, 5.064, 13.087], [3.194, 5.896, 17.812], [8.797, 4.303, 12.919], [6.734, 8.317, 12.198], [0.162, 10.236, 18.916], [3.858, 8.596, 17.52], [7.778, 2.746, 13.04], [8.024, 5.773, 15.457], [8.7, 4.315, 14.822], [6.345, 6.242, 15.317], [8.705, 1.31, 12.554], [0.782, 1.469, 15.394], [1.211, 5.189, 14.799], [1.794, 8.611, 14.41]]}, "structure_after_r2SCAN": {"cell_angstrom": [10.5, 10.5, 29.0], "elements": "O O O Si O Si O Si O O O Si Si O Si O Si O O Si O O O Si Si O O O Si Si O Si O Si O Si O Si O Si O O Si O Si O O O O Si O O O O O O O O O O Si O Si O Si O O O O O Si O O O O O Hf O Hf Hf Hf Hf O O O O Hf O O Hf O O Hf O O Hf O O Hf O O O Hf O O O O Hf O Hf Hf O O O Hf O Hf O Hf O Hf O O Hf O O O O O O O O O O Hf Hf O Hf O Hf O O Hf O O Al O O Al O O O O O O Al O Al Al O Pb Al Pb", "tags": "0001011001011100000101101101110001101010100110110100101011000011010100011111211122112121222222122211211121212212221112121112222121121121221221121111111111111111111", "positions_angstrom": [[5.747, 2.725, 7.815], [1.735, 3.892, 5.846], [0.318, 4.396, 7.992], [6.074, 3.305, 9.259], [6.294, 5.914, 7.675], [4.852, 9.311, 16.0], [2.228, 4.131, 9.931], [0.259, 4.372, 6.365], [9.318, 0.576, 5.584], [10.199, 4.702, 10.528], [5.131, 6.697, 5.579], [9.629, 8.323, 11.192], [0.895, 4.891, 9.428], [3.833, 2.766, 11.482], [8.843, 1.992, 6.244], [10.344, 5.91, 5.962], [7.461, 5.685, 8.777], [9.013, 8.357, 6.224], [1.593, 8.544, 7.948], [6.935, 8.068, 10.585], [6.5, 4.325, 5.624], [5.75, 8.878, 9.824], [9.546, 9.595, 12.312], [5.953, 2.95, 6.226], [1.629, 8.006, 9.464], [5.676, 6.014, 13.465], [3.918, 0.04, 8.811], [9.864, 0.93, 10.226], [10.016, 5.282, 12.036], [4.291, 8.965, 9.142], [9.634, 3.344, 5.755], [9.035, 6.769, 6.426], [1.346, 0.962, 8.617], [3.628, 4.197, 10.755], [4.03, 3.445, 17.711], [6.416, 5.857, 6.045], [0.528, 8.653, 10.468], [2.049, 9.017, 6.466], [6.104, 2.03, 10.233], [10.226, 0.905, 8.648], [7.025, 6.501, 10.114], [4.352, 7.884, 7.918], [3.193, 3.701, 6.574], [1.302, 6.445, 9.376], [4.198, 6.399, 12.973], [0.735, 9.336, 5.608], [3.073, 8.397, 10.06], [3.643, 5.425, 11.794], [9.304, 1.963, 7.814], [5.225, 1.936, 11.622], [8.743, 6.346, 7.999], [9.842, 10.011, 7.921], [8.09, 0.516, 17.7], [4.4, 3.028, 5.661], [8.429, 8.601, 10.163], [3.531, 5.275, 7.055], [6.188, 2.677, 12.668], [4.908, 4.335, 9.74], [7.236, 1.981, 5.909], [2.794, 10.474, 6.573], [9.833, 9.723, 6.321], [7.792, 6.409, 5.471], [10.182, 0.711, 11.786], [3.998, 9.695, 14.652], [3.943, 6.858, 6.681], [1.003, 0.863, 12.578], [7.516, 4.09, 9.094], [9.589, 6.878, 11.911], [2.828, 7.73, 5.868], [3.059, 2.506, 7.696], [2.815, 0.906, 7.926], [4.873, 0.407, 11.939], [5.821, 8.143, 15.338], [5.684, 10.628, 16.398], [2.322, 4.49, 15.706], [7.959, 2.888, 14.71], [0.468, 5.953, 22.8], [3.188, 6.32, 14.305], [9.174, 9.321, 17.907], [0.533, 1.878, 19.116], [2.22, 8.618, 21.695], [7.467, 5.954, 22.8], [5.488, 5.965, 19.065], [6.859, 10.566, 13.997], [7.469, 7.206, 21.216], [8.125, 7.734, 17.257], [9.218, 8.617, 21.698], [7.769, 5.332, 18.124], [7.466, 4.482, 21.412], [5.715, 3.366, 21.702], [0.467, 9.732, 21.412], [9.216, 4.806, 23.227], [7.469, 0.702, 22.806], [7.466, 1.956, 21.224], [9.213, 2.644, 19.501], [0.468, 0.701, 22.806], [5.722, 10.054, 23.227], [2.218, 4.804, 23.229], [7.305, 1.155, 15.94], [2.401, 8.46, 19.475], [7.47, 9.735, 21.408], [5.379, 5.439, 16.086], [7.33, 7.037, 19.11], [0.824, 2.694, 17.329], [5.713, 1.998, 23.178], [5.788, 8.394, 19.464], [2.216, 7.246, 23.167], [9.825, 6.485, 16.628], [5.718, 7.249, 23.17], [3.966, 5.954, 22.798], [5.961, 4.441, 17.832], [3.964, 4.481, 21.41], [9.216, 10.053, 23.23], [9.219, 1.996, 23.178], [1.865, 9.552, 17.819], [6.91, 2.695, 17.231], [4.07, 1.957, 19.111], [2.215, 1.994, 23.18], [1.947, 4.334, 17.765], [5.715, 4.808, 23.224], [5.338, 9.427, 13.097], [5.868, 3.29, 19.585], [1.621, 10.25, 15.917], [2.216, 3.364, 21.704], [0.467, 7.205, 21.214], [3.968, 7.206, 21.214], [2.22, 10.052, 23.225], [0.254, 8.264, 17.304], [9.22, 7.247, 23.172], [0.401, 5.524, 17.92], [2.558, 0.772, 18.637], [0.467, 1.954, 21.222], [2.128, 3.258, 19.567], [10.228, 4.671, 15.384], [9.216, 3.366, 21.703], [4.068, 7.444, 18.992], [3.965, 1.955, 21.222], [5.72, 8.618, 21.695], [0.647, 6.997, 15.132], [3.97, 0.701, 22.805], [3.972, 9.734, 21.411], [8.86, 8.471, 19.602], [7.299, 1.815, 19.11], [0.468, 4.481, 21.412], [9.125, 0.24, 15.215], [8.517, 10.404, 13.614], [4.114, 7.94, 12.515], [5.616, 0.781, 19.157], [3.644, 5.656, 15.914], [0.836, 5.131, 12.903], [3.195, 6.136, 17.573], [8.795, 4.387, 12.79], [6.846, 8.399, 12.156], [0.176, 10.509, 18.586], [3.882, 8.777, 17.218], [7.849, 2.807, 12.943], [8.014, 5.997, 15.179], [8.692, 4.493, 14.682], [6.35, 6.485, 15.007], [8.858, 1.398, 12.552], [0.761, 1.67, 15.188], [1.208, 5.406, 14.595], [1.776, 8.878, 14.107]]}, "run_times": ["melt and quench of 2 cells with the learned potential PET-MAD, 64 runs (163 atoms): 2,264 to 5,360 s each on 4 vCPUs (AMD EPYC, Intel Xeon).", "r²SCAN relaxation, 128 runs (163 atoms): 98 to 851 s each on 16 vCPUs (AMD EPYC, Intel Xeon).", "HSE06 single point, 4 runs (163 atoms): 408 to 839 s each on 16 vCPUs (AMD EPYC, Intel Xeon)."]}